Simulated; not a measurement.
{"formula": "LiCrP2O7", "space_group": "P2_1", "property": "surface energy and band edges", "of": {"face": "(1 0 0)", "termination": "O, with O at 0.88 Å beneath it as cut"}, "method": {"name": "r²SCAN+U (U = 1 eV on Cr) on a slab, with HSE06 for the band edges that are marked so", "program": "dft", "known_error": "Magnets with a gap are untested, and on ten faces of other crystals ionisation energies were on average 0.8 eV too low in r²SCAN and 0.4 eV off in HSE06, and up to 1.7 and 1.1 too low. No slab in those tests had a U."}, "notes": ["The slab was started in the crystal's magnetic order, and no other was tried at the face.", "The band edges are the crystal's own, and leave out the face's states in the gap.", "The moments are sizes, for each element's outermost atoms, however deep those lie. Each is within a sphere whose radius is about 0.4 of its atom's shortest bond, so a change in that bond at the face changes the value by that alone.", "The cut isn't flat, but goes round some atoms.", "The cut breaks 7.2 Cr–O (1.95 to 2.01 Å) and 3.6 Li–O (2.04 Å) bonds per nm², for the two new faces together.", "With a U, the d or f electrons at a face may have several states, and no other was sought.", "The slab is bare and stoichiometric. A learned potential (PET-OMat) chose its cut and starting positions, from which r²SCAN+U relaxed it, with its middle held. A reconstruction may have been missed.", "The remaining notes are on the crystal's structure and ground state.", "In our tests on oxides, the gap in r²SCAN with a U missed measured ones by 0.5 eV on average, and was about as often too wide as too narrow.", "r²SCAN+U can choose the wrong magnetic order, or give one to a crystal that really has none."], "caution": "The crystal's structure or ground state is in some doubt; see the notes after the results.", "values": {"surface_energy_J_per_m2": 0.98, "ionisation_energy_eV": 8.08, "electron_affinity_eV": 4.96, "ionisation_energy_hse06_eV": 9.08, "electron_affinity_hse06_eV": 4.41, "gap_at_face_eV": 1.81, "filled_surface_states_above_valence_top_eV": 0.38, "empty_surface_states_below_conduction_bottom_eV": 0.93, "tensile_surface_stress_averaged_over_directions_N_per_m": -0.3, "outer_atoms_move_out_from_slab_middle_A": {"O": 0.09}, "moment_within_spheres_of_topmost_atoms_μB": {"Cr": 2.32}, "their_moment_within_spheres_in_the_crystal_μB": {"Cr": 2.43}}, "structure": {"cell": {"a": 4.791, "b": 8.01, "c": 6.94, "beta": 108.9}, "sites": [["Li", "2a", 0.1782, 0, 0.1754], ["Cr", "2a", 0.2161, 0.3645, 0.2287], ["P", "2a", 0.2082, 0.0812, 0.5852], ["P", "2a", 0.4021, 0.6847, 0.0219], ["O", "2a", 0.0629, 0.5431, 0.3573], ["O", "2a", 0.1313, 0.1712, 0.3819], ["O", "2a", 0.1854, 0.8291, 0.9776], ["O", "2a", 0.2492, 0.5165, 0.0111], ["O", "2a", 0.3944, 0.9273, 0.5864], ["O", "2a", 0.3952, 0.183, 0.1067], ["O", "2a", 0.4022, 0.2159, 0.7463]], "relaxed_in": "r²SCAN+U (U = 1 eV on Cr)", "starting_structure": "a measured one from the Crystallography Open Database", "slab": {"atoms": 110, "thickness_A": 22.7, "surface_cell": {"a": 6.94, "b": 8.01, "gamma": 90.0}}}, "ground_state": {"method": "r²SCAN+U", "program": "dft", "energy_above_hull_meV_per_atom": 0, "magnetic_order": "ferromagnetic", "kind_of_order_is_decided_in_this_method": false}, "notes_on_the_results": {"notes": ["The remaining notes are on the crystal's structure and ground state.", "The magnetic order is undecided, since the lowest states are too close to rank with confidence.", "The gap depends on the order: in r²SCAN+U and on the same k-points, another state, with opposed spins and no net moment, has a gap that is 0.31 eV wider."]}, "run_times": {"this_property": ["The learned potential PET-OMat, first guess at the structure, which DFT may not use (22 atoms): 15 s on 4 vCPUs (AMD EPYC).", "The learned potential PET-OMat, screening and relaxations of candidate slabs, 5 runs: from 3.0 min (at most 96 atoms, 1 face) to 13 min (at most 96 atoms, 13 faces) on 16 vCPUs (AMD EPYC), summing to 30 min.", "r²SCAN+U single point, 19 runs (spin-polarised): from 13 s (22 atoms, 60 k-points) to 24 min (132 atoms, 48 k-points, cell with vacuum) on 16 vCPUs (AMD EPYC), summing to 76 min.", "r²SCAN+U relaxation in a fixed cell, 7 runs (spin-polarised, cell with vacuum): from 50 s (44 atoms, 8 k-points, 6 steps) to 16 min (132 atoms, 24 k-points, 9 steps) on 16 vCPUs (AMD EPYC), summing to 35 min.", "r²SCAN+U single point with band energies, 3 runs (spin-polarised, cell with vacuum): from 1.8 min (66 atoms, 15 k-points, bands at 22 k-points) to 18 min (132 atoms, 48 k-points, bands at 17 k-points) on 16 vCPUs (AMD EPYC), summing to 23 min.", "r²SCAN+U single point with band energies, 2 runs (22 atoms, bands at 1 k-point, spin-polarised): 21 s (24 k-points) and 28 s (45 k-points) on 4 vCPUs (AMD EPYC).", "HSE06 single point with band energies (22 atoms, 24 k-points, bands at 3 k-points, spin-polarised): 42 s on 16 vCPUs (AMD EPYC).", "HSE06 single point, 3 runs (spin-polarised, cell with vacuum): from 1.9 min (44 atoms, 6 k-points) to 13 min (88 atoms, 9 k-points) on 16 vCPUs (AMD EPYC), summing to 17 min.", "Together these used 48 vCPU-hours.", "These runs were for 4 cuts of its faces together."]}}